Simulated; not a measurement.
{"formula": "MgBeTe2", "space_group": "I-42d", "property": "effective masses", "method": {"name": "r²SCAN+rVV10 without spin–orbit coupling or phonons, as the bare bands' conductivity masses, averaged over each edge's carriers at 300 K", "program": "The DFT code and BoltzTraP2 26.3.1", "known_error": "In our tests against HSE06 with spin–orbit coupling, r²SCAN's mean masses were 8% off for the electrons of 12 semiconductors and 13% off for the holes of nine, which were mostly too light."}, "notes": ["A carrier's mass is the harmonic mean over directions.", "The distance to the next band is the least at one k-point, among the states within 0.1 eV of the edge.", "Spin–orbit coupling on its heavy atoms can change the masses markedly.", "The remaining notes are on the crystal's structure and ground state.", "The gap in r²SCAN+rVV10 is typically 20 to 30% too narrow, by our tests.", "With spin–orbit coupling a gap in r²SCAN+rVV10 is usually too narrow, so it needn't be nearer the real one than the gap without."], "values": {"electron_mass_mₑ": 0.38, "electron_masses_by_direction_mₑ": {"in the ab plane": 0.33, "along c": 0.54}, "electron_density_of_states_mass_mₑ": 0.38, "effective_density_of_conduction_states_at_300_K_per_cm3": 5.9e+18, "conduction_bottom_at": "Γ", "distance_to_the_next_conduction_band_eV": 0.78, "hole_mass_mₑ": 0.65, "hole_masses_by_direction_mₑ": {"in the ab plane": 0.67, "along c": 0.61}, "hole_density_of_states_mass_mₑ": 1.0, "effective_density_of_valence_states_at_300_K_per_cm3": 2.6e+19, "valence_top_at": "Γ", "distance_to_the_next_valence_band_eV": 0.0}, "structure": {"cell": {"a": 6.128, "c": 11.688}, "sites": [["Mg", "4a", 0, 0, 0], ["Be", "4b", 0, 0, 0.5], ["Te", "8d", 0.2941, 0.25, 0.125]], "relaxed_in": "r²SCAN+rVV10", "starting_structure": "a calculated one, made by putting other elements into a structure from the Materials Project or the Crystallography Open Database and relaxing it with the learned potential PET-OMat"}, "ground_state": {"method": "r²SCAN+rVV10", "program": "dft", "energy_above_hull_meV_per_atom": 38, "magnetic_order": "none"}, "run_times": {"this_property": ["r²SCAN+rVV10 single point with band energies (8 atoms, 75 k-points, bands at 30 k-points): 15 s on 4 vCPUs (AMD EPYC).", "r²SCAN+rVV10 single point with band energies, 5 runs (8 atoms, 75 k-points): from 9 s (bands at 143 k-points) to 17 s (bands at 320 k-points) on 16 vCPUs (AMD EPYC), summing to 73 s.", "BoltzTraP2, band interpolation and Boltzmann transport (8 atoms, 5 bands, 661 irreducible k-points): 20 s on 4 vCPUs (AMD EPYC).", "Together these used 22 vCPU-minutes."]}}